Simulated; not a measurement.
{"formula": "Ti3Al", "space_group": "Pmmn", "property": "dilute substitutional solute", "of": {"solute": "Cu"}, "method": {"name": "r²SCAN supercell, relaxed in a fixed cell and corrected for its strain", "program": "dft", "known_error": "In pure non-magnetic metals, plain r²SCAN missed 22 measured heats of solution by 0.13 eV on average and up to 0.5, 32 changes of volume by 0.6 Å³ and up to 3.8, with transition metals' the worst, and 18 bindings with a vacancy by 0.07 eV and up to 0.2, and all three heats at saturation were 0.3 to 0.7 eV too high; no compound was checked; no magnet was checked in this functional."}, "notes": ["One atom of Cu took the place of one of Al or Ti in an antiferromagnetic supercell of 64 atoms that repeats every 10.8 Å, and the atoms were relaxed in the fixed cell. Each of three unlike sites was calculated.", "An element's sites are numbered in the order in which the structure lists them."], "caution": "The crystal's structure or ground state is in some doubt; see the notes after the results.", "structure": {"origin_choice": 2, "cell": {"a": 4.642, "b": 5.589, "c": 5.149}, "sites": [["Ti", "2a", 0.25, 0.25, 0.1387], ["Ti", "4e", 0.25, 0.0024, 0.6524], ["Al", "2b", 0.25, 0.75, 0.1644]], "relaxed_in": "r²SCAN", "starting_structure": "a calculated one from the Open Quantum Materials Database"}, "values": {"replaces": "Al", "heat_of_solution_from_its_element_eV": 0.17, "chemical_potential_of_the_replaced_atom_for_that_heat_from_its_element_eV": -1.13, "heat_of_solution_at_saturation_eV": 0.52, "change_of_volume_Å3_per_solute_atom": -4.4}, "ground_state": {"method": "r²SCAN", "program": "dft", "energy_above_hull_meV_per_atom": 13, "magnetic_order": "antiferromagnetic"}, "notes_on_the_results": {"notes": ["Its heat of solution on Al is 0.17 eV, counted from fcc Cu (space group Fm-3m). That is for the growth of the host that favours the solute most, with a chemical potential, counted from the element at 0 K, of −1.13 eV for Al, in equilibrium with elemental Ti. The heat would be 0.38 eV on Ti2 and 0.48 eV on Ti1, in the growth that favours each. So those differences needn't be site preferences. The Cu prefers the site of Al to that of Ti2 by 0.32 eV where the host is grown poorest in Al, and the site of Ti2 to that of Al by 0.13 eV where it is poorest in Ti. At saturation the heat on Al is 0.52 eV, with chemical potentials, counted from the elements at 0 K, of −0.35 eV for Cu and −1.13 eV for Al, in equilibrium with elemental Ti and solid Ti₂Cu from the Materials Project. The higher the heat at saturation, the less dissolves.", "With the Cu on Al, relaxing moves the nearest atoms: 12 Ti by 0.01 Å inwards. The Cu stays on the site, and as nearest neighbours has 12 Ti at 2.78 to 2.98 Å. By the cell's stress and the host's bulk modulus, each atom of Cu would shrink the crystal by 4.4 Å³, or 26% of a mean atom's volume. The Cu itself has next to no moment. The cell has a net moment of 0.41 μB.", "On Ti2 the Cu would change the volume by −6.4 Å³, and has 8 Ti at 2.74 to 3.06 Å and 4 Al at 2.85 to 2.95 Å. On Ti1 it would change the volume by −5.0 Å³, and has 4 Al at 2.75 Å and 8 Ti at 2.87 to 2.99 Å.", "No site between the atoms was calculated. Each cell was relaxed again after the Cu had been pushed 0.3 Å off its place, so that no symmetry could hold it. That gained no more than 0.02 eV. A lower form may still have been missed. Zero-point motion and the entropy of vibrations are left out.", "The remaining notes are on the crystal's structure and ground state.", "The crystal lies 13 meV per atom above another structure of this formula, one from the Materials Project in space group P6_3/mmc.", "DFT often gives a metal weak moments that the real one lacks, so this one's may not be real."]}, "run_times": {"this_property": ["Choice of a supercell: 2 s on 16 vCPUs (Intel Xeon).", "r²SCAN single point, 12 runs (spin-polarised): from 41 s (8 atoms, 1,512 k-points) to 18 min (64 atoms, 189 k-points) on 16 vCPUs, summing to 54 min.", "r²SCAN relaxation in a fixed cell, 9 runs (64 atoms, 16 k-points, spin-polarised): from 1.8 min (4 steps) to 4.9 min (5 steps) on 16 vCPUs, summing to 27 min.", "Together these used 21 vCPU-hours.", "Its runs, timed or not, include those on the perfect crystal, but not any shared ones behind its elements' energies and its competing phases."]}}